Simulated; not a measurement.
{"formula": "Bi3Al5O12", "space_group": "Ia-3d", "property": "lattice thermal conductivity", "of": {"temperature_K": 300}, "method": {"name": "the phonons' Boltzmann equation with three-phonon, four-phonon and isotope scattering, and wave-like tunnelling between branches, on forces from r²SCAN", "program": "The DFT code, phono3py 4.13 and FourPhonon 1.3, with our own scripts for the force constants", "known_error": "In our test of r²SCAN near 300 K on 44 crystals that are bonded in three dimensions, it lay typically 13% above single crystals' measured values and 50% above polycrystals', and one in ten was off by a factor of 2."}, "notes": ["The crystal is taken as perfectly ordered, and any mixing of its elements on one kind of site, as in a solid solution, would usually lower the conductivity, and greatly if their masses differ widely.", "The conductivity is a mean over directions, for the perfect lattice as it is at 0 K, whether or not that survives to this temperature.", "The force constants were fitted to the forces in 18 randomly displaced supercells, with Born charges found by perturbation theory with r²SCAN.", "The strongest bonds set the cubic forces' share, which says little of a loosely held atom.", "The carriers' medians are weighted by the heat that each mode carries, and that of the free path needn't be the product of the other two. These medians follow whichever modes still carry the heat, so more scattering can raise them.", "Branches are counted from the lowest at each wavevector.", "The phonons' mesh has 125 wavevectors, and a listed mode's share of the heat is that of all its equivalent wavevectors together. The modes nearest Γ also stand for the longer waves that the mesh misses, so their shares, and those of the lowest frequencies, depend on the mesh.", "Tunnelling between branches is in the conductivity, and is left out of the shares of the heat and of the medians.", "Wavevectors q are in the reciprocal axes of the conventional cell.", "The vibrations are calculated without spin–orbit coupling, which can shift them with such heavy atoms.", "The remaining notes are on the crystal's structure and ground state.", "With spin–orbit coupling a gap in r²SCAN is usually too narrow, so it needn't be nearer the real one than the gap without."], "caution": "The crystal's structure or ground state is in some doubt; see the notes after the results.", "structure": {"cell": {"a": 12.269}, "sites": [["Bi", "24c", 0.125, 0, 0.25], ["Al", "16a", 0, 0, 0], ["Al", "24d", 0.375, 0, 0.25], ["O", "96h", 0.0343, 0.0464, 0.6468]], "relaxed_in": "r²SCAN", "starting_structure": "a calculated one from the Alexandria database"}, "values": {"conductivity_W_per_m_K": 2.4, "isotopically_pure_conductivity_W_per_m_K": 2.4, "conductivity_in_100_nm_grains_W_per_m_K": 2.0, "frequency_below_which_heat_is_carried_in_100_nm_grains_cm-1": {"50%": 79, "90%": 397}, "percent_of_heat_by_the_lowest_three_branches_in_100_nm_grains": 34, "lattice_thermal_diffusivity_mm2_per_s": 0.9, "isochoric_heat_capacity_MJ_per_m3_K": 2.64, "heat_carriers": {"median_free_path_nm": 19, "median_speed_km_per_s": 2.9, "median_lifetime_ps": 7.6, "percent_of_heat_capacity_that_carries_half_the_heat": 0.3}, "frequency_below_which_heat_is_carried_cm-1": {"50%": 45, "90%": 342}, "percent_of_heat_by_frequency_cm-1": {"0 to 50": 51, "50 to 100": 19, "100 to 150": 8, "150 to 200": 3, "200 to 250": 3, "250 to 300": 3, "300 to 350": 3, "350 to 400": 3, "400 to 450": 3, "over 450": 4}, "percent_of_heat_by_branch": {"1": 27, "2": 18, "3": 5, "4": 0, "5": 0, "6": 0, "7 to 240": 49}, "modes_that_carry_the_most_heat": [{"branch": 1, "at": "q = (1/5, 1/5, 0)", "equivalent_wavevectors": 12, "frequency_cm-1": 25, "speed_km_per_s": 3.0, "lifetime_ps": 44, "percent_of_heat": 23.5}, {"branch": 2, "at": "q = (1/5, 1/5, 0)", "equivalent_wavevectors": 12, "frequency_cm-1": 27, "speed_km_per_s": 3.1, "lifetime_ps": 26, "percent_of_heat": 15.5}, {"branch": 18, "at": "q = (2/5, 1/5, 1/5)", "equivalent_wavevectors": 24, "frequency_cm-1": 79, "speed_km_per_s": 3.3, "lifetime_ps": 6.0, "percent_of_heat": 5.7}, {"branch": 3, "at": "q = (1/5, 1/5, 0)", "equivalent_wavevectors": 12, "frequency_cm-1": 45, "speed_km_per_s": 3.3, "lifetime_ps": 7.7, "percent_of_heat": 5.0}, {"branch": 15, "at": "q = (2/5, 0, 0)", "equivalent_wavevectors": 6, "frequency_cm-1": 68, "speed_km_per_s": 4.2, "lifetime_ps": 8.9, "percent_of_heat": 3.9}, {"branch": 1, "at": "q = (2/5, 1/5, 1/5)", "equivalent_wavevectors": 24, "frequency_cm-1": 39, "speed_km_per_s": 1.7, "lifetime_ps": 9.3, "percent_of_heat": 2.3}, {"branch": 2, "at": "q = (2/5, 1/5, 1/5)", "equivalent_wavevectors": 24, "frequency_cm-1": 40, "speed_km_per_s": 1.7, "lifetime_ps": 7.1, "percent_of_heat": 1.8}, {"branch": 11, "at": "q = (1/5, 1/5, 0)", "equivalent_wavevectors": 12, "frequency_cm-1": 57, "speed_km_per_s": 2.4, "lifetime_ps": 5.6, "percent_of_heat": 1.2}], "heat_capacity_weighted_anharmonic_linewidth_percent_of_frequency": 3.7, "cubic_forces_at_classical_thermal_displacements_percent_of_harmonic": 13, "four_phonon_percent_of_heat_carrying_phonons_scattering": 13, "tunnelling_percent_of_conductivity": 46}, "ground_state": {"method": "r²SCAN", "program": "dft", "energy_above_hull_meV_per_atom": 59, "magnetic_order": "none"}, "notes_on_the_results": {"notes": ["The conductivity would be 10% higher without four-phonon scattering, and 1% higher in the relaxation-time approximation.", "Our own correction for the longest sound waves, which phono3py's mesh samples poorly, gives 11% of the conductivity.", "The grains' walls are taken to scatter every phonon. The conductivity in grains includes 1.1 W/(m K) of tunnelling, which was calculated again with the walls' scattering added to the modes' widths.", "Tunnelling isn't calculated again for the mean values without four-phonon scattering and with one isotope of each element, but is held at 1.1 W/(m K).", "By the fitted force constants, the lowest optical mode at Γ is 50 cm⁻¹, with 97% of its kinetic energy on Bi; and the lowest mode of the waves that double the cell, at H, is 42 cm⁻¹, with 98% of its kinetic energy on Bi. A mode can be low because its atoms are heavy, so these shares needn't show which atom is held most loosely.", "A separate calculation of its harmonic spectrum, by frozen waves, found no imaginary mode at its own wavevectors.", "The remaining notes are on the crystal's structure and ground state.", "The ground state's band edges weren't searched for again with spin–orbit coupling, so its gap with that may be too wide.", "Without spin–orbit coupling, a wide gap in r²SCAN of an oxide of Bi is typically within about 10% of the measured edge of absorption."]}, "run_times": {"this_property": ["Drawing of randomly displaced supercells: 7 s on 4 vCPUs (Intel Xeon).", "r²SCAN single point, 22 runs: from 36 s (320 atoms, 1 k-point) to 2.1 min (400 atoms, 2 k-points) on 16 vCPUs (AMD EPYC), summing to 23 min.", "r²SCAN DFPT permittivity and Born charges with their ground state (80 atoms, 3×3×3 k-mesh, further k-points of its own for the field's response): 60 s on 16 vCPUs (AMD EPYC).", "phono3py and FourPhonon, phonon Boltzmann transport with three-phonon scattering and randomly sampled four-phonon processes, after a fit of force constants to given forces (80 atoms, 125 three-phonon q-points): 15 min on 16 vCPUs (AMD EPYC).", "Together these used 10 vCPU-hours."]}}